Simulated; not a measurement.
{"formula": "Ni14GeSb", "space_group": "P4/mmm", "property": "relaxed structure and formation energy", "method": {"name": "r²SCAN", "program": "dft", "known_error": "On magnetic metals in our tests, it missed measured formation enthalpies by 0.08 eV per atom and volumes by 2% on average. Its competing phases and elements may have used any of our builds. Put on one zero, their energies agreed within 0.13 meV per atom in nine of ten, but about one magnetic run in fifty ended in another state."}, "notes": ["A learned potential took the relaxation's first steps, and DFT finished it. No distortion of lower symmetry was looked for, except any that an order of spins or orbitals brings, so the crystal may be unstable against one.", "The values with spin–orbit coupling rest on a further run, with no atom moved and the spins started along c. All the others leave it out.", "The hull is built from a list of measured and predicted phases of these elements, in the same method. Most of those were relaxed by a learned potential and then loosely by DFT, which in a few left the potential's cell as it was.", "In our tests the cohesive energies of 22 transition metals missed by 0.4 eV per atom on average, and a compound carries its elements' errors in proportion.", "The states at the Fermi level are averaged over about 0.1 eV.", "A label such as Ni1 counts that element's sites, in the structure's order.", "The formation energy is relative to ferromagnetic fcc Ni, diamond Ge and rhombohedral Sb.", "Our list of phases has no other structure of this formula, so none was compared.", "r²SCAN can give a metal moments that are too large, or that the real one lacks, and can choose the wrong order."], "caution": "Some of these results are doubtful; see the notes after them.", "values": {"formation_energy_eV_per_atom": -0.04, "energy_above_hull_meV_per_atom": 53, "cohesive_energy_eV_per_atom": 4.51, "band_gap_eV": 0.0, "states_at_fermi_level_per_eV_per_atom": 1.02, "unenhanced_sommerfeld_coefficient_mJ_per_K2_per_mol_of_atoms": 2.41, "density_g_per_cm3": 9.4, "volume_Å3_per_atom": 11.22, "magnetic_order": "antiferromagnetic", "kind_of_order_is_decided_in_this_method": false, "net_moment_μB_per_formula_unit": 0.0, "formation_energy_with_spin_orbit_eV_per_atom": -0.039, "band_gap_with_spin_orbit_eV": 0.0, "states_at_fermi_level_with_spin_orbit_per_eV_per_atom": 1.04, "dimensions_of_bonding": 3, "is_polar": false, "nearest_neighbours_Å": {"Ni–Ni": 2.43, "Ni–Ge": 2.52, "Ni–Sb": 2.52}, "neighbours": {"Ni1 and Ni4": "12 Ni at 2.43 to 2.52 Å [cuboctahedron]", "Ni2": "12 Ni (8 at 2.47 and 4 at 2.52 Å) [cuboctahedron]", "Ni3": "2 Ge at 2.52 Å, 2 Sb at 2.52 Å and 8 Ni at 2.56 Å [cuboctahedron]", "Ni5": "10 Ni at 2.43 to 2.56 Å, 1 Ge at 2.54 Å and 1 Sb at 2.58 Å [cuboctahedron]", "Ge": "12 Ni (4 at 2.52 and 8 at 2.54 Å) [cuboctahedron]", "Sb": "12 Ni (4 at 2.52 and 8 at 2.58 Å) [cuboctahedron]"}, "shortest_distances_of_other_pairs_Å": {"Ge–Sb": 3.57}, "lowest_mixture_of_other_formulas": [{"formula": "Ni", "share_of_atoms": 0.625}, {"formula": "Ni3Ge", "space_group": "Pm-3m", "share_of_atoms": 0.25, "formation_energy_eV_per_atom": -0.244, "structure_is_from": "the Materials Project"}, {"formula": "NiSb", "space_group": "P6_3/mmc", "share_of_atoms": 0.125, "formation_energy_eV_per_atom": -0.255, "structure_is_from": "the Materials Project"}], "energy_above_that_mixture_meV_per_atom": 53}, "structure": {"cell": {"a": 5.045, "c": 7.053}, "sites": [["Ni", "1a", 0, 0, 0], ["Ni", "1c", 0.5, 0.5, 0], ["Ni", "2e", 0, 0.5, 0.5], ["Ni", "2f", 0, 0.5, 0], ["Ni", "8r", 0.2459, 0.2459, 0.2387], ["Ge", "1b", 0, 0, 0.5], ["Sb", "1d", 0.5, 0.5, 0.5]], "relaxed_in": "r²SCAN", "before_relaxation": {"source": "a calculated one from the Alexandria database", "space_group": "P4/mmm", "cell": {"a": 5.122, "c": 7.043}, "sites": [["Ni", "1a", 0, 0, 0], ["Ni", "1c", 0.5, 0.5, 0], ["Ni", "2e", 0, 0.5, 0.5], ["Ni", "2f", 0, 0.5, 0], ["Ni", "8r", 0.2458, 0.2458, 0.2408], ["Ge", "1b", 0, 0, 0.5], ["Sb", "1d", 0.5, 0.5, 0.5]]}}, "notes_on_the_results": {"notes": ["The magnetic order is undecided, since the lowest states are too close to rank with confidence."]}, "run_times": {"relaxation_and_ground_state": ["The learned potential PET-OMat, first guess at the structure, which DFT may not use (16 atoms): 10 s on 4 vCPUs (Intel Xeon).", "r²SCAN single point, 18 runs (16 atoms): from 19 s (245 k-points, light settings) to 2.0 min (245 k-points, spin-polarised, light settings) on 4 vCPUs (Intel Xeon), summing to 17 min.", "r²SCAN single point, 45 runs (spin-polarised): from 10 s (16 atoms, 245 k-points, light settings) to 2.6 min (32 atoms, 588 k-points) on 16 vCPUs, summing to 34 min.", "r²SCAN relaxation, 2 runs (spin-polarised, 5 steps): 22 s (16 atoms, 216 k-points) and 3.9 min (32 atoms, 588 k-points) on 16 vCPUs (Intel Xeon).", "r²SCAN single point, 5 runs (16 atoms, 245 k-points, spin-polarised, light settings): 2.6 to 9.0 min each on 16 vCPUs (Intel Xeon), summing to 27 min.", "r²SCAN single point (16 atoms, 245 k-points, spin-polarised, light settings): 5.1 min on 32 vCPUs (Intel Xeon).", "r²SCAN single point, with its SCF unconverged (16 atoms, 245 k-points, spin-polarised, light settings): 9.8 min on 4 vCPUs (Intel Xeon).", "r²SCAN single point with band energies (32 atoms, 588 k-points, bands at 85 k-points, spin-polarised): 3.0 min on 16 vCPUs (Intel Xeon).", "r²SCAN single point with density of states (32 atoms, 50 k-points, 400-point k-mesh for the density of states, spin-polarised): 65 s on 16 vCPUs (Intel Xeon).", "r²SCAN+SOC single point with density of states (32 atoms, 50 k-points, 400-point k-mesh for the density of states): 1.9 min on 16 vCPUs (AMD EPYC).", "Together these used 24 vCPU-hours."]}}